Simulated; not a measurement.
{"formula": "VPt2Au", "space_group": "P4/mmm", "property": "relaxed structure and formation energy", "method": {"name": "r²SCAN", "program": "our DFT code", "known_error": "On magnetic metals in our tests, it missed measured formation enthalpies by 0.08 eV per atom and volumes by 2% on average. Its competing phases and elements may have used any of our builds. Put on one zero, their energies agreed within 0.13 meV per atom in nine of ten, but about one magnetic run in fifty ended in another state."}, "notes": ["A learned potential took the relaxation's first steps, and DFT finished it. No distortion of lower symmetry was looked for, except any that an order of spins or orbitals brings, so the crystal may be unstable against one.", "The values with spin–orbit coupling rest on a further run, with no atom moved and the spins started along c. All the others leave it out. In our tests on six compounds, our DFT code and VASP differed by 0.01 eV per atom on average in the coupling's effect on the formation energy.", "The hull is built from a list of measured and predicted phases of these elements, in the same method. Most of those were relaxed by a learned potential and then loosely by DFT, which in a few left the potential's cell as it was.", "In our tests the cohesive energies of 22 transition metals missed by 0.4 eV per atom on average, and a compound carries its elements' errors in proportion.", "The states at the Fermi level are averaged over about 0.1 eV.", "The formation energy is relative to bcc V, fcc Pt and fcc Au.", "Our list of phases has no other structure of this formula, so none was compared.", "A non-collinear magnetic order, of which none was calculated, may be lower.", "r²SCAN can give a metal moments that are too large, or that the real one lacks, and can choose the wrong order."], "caution": "Some of these results are doubtful; see the notes after them.", "values": {"formation_energy_eV_per_atom": -0.412, "energy_above_hull_meV_per_atom": 49, "cohesive_energy_eV_per_atom": 5.28, "band_gap_eV": 0.0, "states_at_fermi_level_per_eV_per_atom": 0.72, "unenhanced_sommerfeld_coefficient_mJ_per_K2_per_mol_of_atoms": 1.7, "density_g_per_cm3": 17.22, "volume_Å3_per_atom": 15.38, "magnetic_order": "antiferromagnetic", "kind_of_order_is_decided_in_this_method": true, "net_moment_μB_per_formula_unit": 0.0, "formation_energy_with_spin_orbit_eV_per_atom": -0.399, "band_gap_with_spin_orbit_eV": 0.0, "states_at_fermi_level_with_spin_orbit_per_eV_per_atom": 0.75, "dimensions_of_bonding": 3, "is_polar": false, "nearest_neighbours_Å": {"V–Pt": 2.65, "Au–Au": 2.78}, "neighbours": {"V": "8 Pt at 2.65 Å and 4 V at 2.78 Å [cuboctahedron]", "Pt": "4 V at 2.65 Å, 4 Pt at 2.78 Å and 4 Au at 2.95 Å [cuboctahedron]", "Au": "4 Au at 2.78 Å and 8 Pt at 2.95 Å [cuboctahedron]"}, "shortest_distances_of_other_pairs_Å": {"V–Au": 3.99}, "lowest_mixture_of_other_formulas": [{"formula": "VPt2", "space_group": "Immm", "share_of_atoms": 0.75, "formation_energy_eV_per_atom": -0.615, "structure_is_from": "the Materials Project"}, {"formula": "Au", "share_of_atoms": 0.25}], "energy_above_that_mixture_meV_per_atom": 49}, "structure": {"cell": {"a": 2.777, "c": 7.975}, "sites": [["V", "1a", 0, 0, 0], ["Pt", "2h", 0.5, 0.5, 0.2239], ["Au", "1b", 0, 0, 0.5]], "relaxed_in": "r²SCAN", "before_relaxation": {"source": "a calculated one from the Alexandria database", "space_group": "P4/mmm", "cell": {"a": 2.804, "c": 7.938}, "sites": [["V", "1a", 0, 0, 0], ["Pt", "2h", 0.5, 0.5, 0.2228], ["Au", "1b", 0, 0, 0.5]]}}, "notes_on_the_results": {"notes": ["In its magnetic order, a distortion strains the crystal by up to 0.5% and shifts atoms by up to 0.03 Å, which is averaged out in the structure that is given."]}, "run_times": {"relaxation_and_ground_state": ["The learned potential PET-OMat, first guess at the structure, which DFT may not use (4 atoms): 12 s on 4 vCPUs (AMD EPYC).", "Our DFT code, r²SCAN single point, 26 runs: from 5 s (4 atoms, 128 k-points, spin-polarised) to 20 s (8 atoms, 400 k-points, spin-polarised, light settings) on 4 vCPUs (AMD EPYC), summing to 5.0 min.", "Our DFT code, r²SCAN single point, 10 runs (spin-polarised): from 17 s (16 atoms, 150 k-points, light settings) to 3.9 min (16 atoms, 2,304 k-points) on 16 vCPUs (AMD EPYC), summing to 12 min.", "Our DFT code, r²SCAN relaxation, 4 runs (4 atoms, 588 k-points, spin-polarised, 5 steps): 17 to 19 s each on 4 vCPUs (AMD EPYC), summing to 71 s.", "Our DFT code, r²SCAN relaxation, 8 runs (spin-polarised): from 15 s (4 atoms, 3,380 k-points, 4 steps) to 7.5 min (16 atoms, 2,304 k-points, 6 steps) on 16 vCPUs (AMD EPYC), summing to 16 min.", "Our DFT code, r²SCAN single point with band energies (16 atoms, 2,304 k-points, bands at 264 k-points, spin-polarised): 5.2 min on 16 vCPUs (AMD EPYC).", "Our DFT code, r²SCAN single point with density of states (16 atoms, 98 k-points, 784-point k-mesh for the density of states, spin-polarised): 48 s on 16 vCPUs (AMD EPYC).", "Our DFT code, r²SCAN+SOC single point with density of states (16 atoms, 98 k-points, 784-point k-mesh for the density of states): 2.2 min on 16 vCPUs (AMD EPYC).", "Together these used 10 vCPU-hours."]}}